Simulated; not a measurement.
{"formula": "BaYTe2F", "space_group": "P4/mmm", "property": "phonon spectrum", "method": {"name": "harmonic phonons by finite displacements in r²SCAN+rVV10", "program": "The DFT code for the forces and phonopy 4.13 for the interpolation, with our own scripts for the force constants and sums", "known_error": "In our tests of r²SCAN on insulators without moments, the highest optical frequency at Γ, without any longitudinal shift, was typically 1.3% from the measured one (91 crystals) and the entropy at 298 K 1.2% (62), with nine in ten within about 6 and 4%, but one soft polar mode was 30% too low."}, "notes": ["The force constants are from frozen waves at 10 distinct wavevectors, on a superlattice that is at least 17 Å across.", "The LO–TO splitting is from Born charges and ε∞ found by perturbation theory with r²SCAN.", "The optical frequencies at Γ are without the shift of the longitudinal modes.", "The sums over the modes are given whether or not the crystal survives to each temperature, and leave out anharmonicity and thermal expansion.", "An instability between the calculated wavevectors could be missed, as could a weak one to a uniform strain.", "The Debye temperature is that of a Debye spectrum with the same mean frequency, and can lie far from the usual one, which rests on the sound waves.", "The dispersion's lines are in the reciprocal axes of the conventional cell, and run from Γ up to the wave that doubles the primitive cell. A point with * is interpolated, which is least sure for the lowest branches, and can make a real mode imaginary. At ζ = 0 the longitudinal modes have their shift for that direction.", "The values leave out spin–orbit coupling.", "The remaining notes are on the crystal's structure and ground state.", "Without spin–orbit coupling, a narrow gap in r²SCAN+rVV10 of a compound of Sb, Te, Hg or Tl can be too wide as well as too narrow."], "values": {"has_imaginary_modes": false, "highest_frequency_cm-1": 489, "optical_frequencies_at_gamma_cm-1": [40, 47, 47, 57, 66, 70, 70, 135, 135, 181, 181, 396], "highest_longitudinal_frequency_at_gamma_cm-1": 442, "frequencies_at_zone_boundary_cm-1": {"A": [24, 33, 33, 69, 69, 74, 90, 132, 144, 144, 155, 168, 168, 248, 466], "X": [35, 40, 41, 43, 58, 65, 74, 74, 80, 125, 135, 158, 182, 201, 397], "R": [41, 49, 63, 65, 66, 72, 74, 84, 145, 146, 148, 166, 178, 244, 474], "M": [43, 50, 50, 50, 56, 56, 67, 98, 125, 125, 134, 163, 205, 205, 397], "Z": [48, 48, 48, 48, 70, 72, 72, 80, 104, 148, 148, 178, 178, 240, 489]}, "dispersion_cm-1": {"(ζ, 0, 0)": {"ζ = 0": [0, 0, 0, 40, 47, 48, 57, 66, 70, 89, 135, 152, 181, 224, 396], "ζ = 1/8*": [12, 14, 29, 41, 47, 57, 59, 66, 71, 89, 136, 153, 181, 223, 396], "ζ = 1/4*": [22, 26, 42, 47, 48, 57, 65, 72, 86, 89, 136, 155, 181, 218, 396], "ζ = 3/8*": [31, 35, 43, 45, 58, 64, 65, 73, 86, 113, 136, 157, 182, 208, 396], "ζ = 1/2": [35, 40, 41, 43, 58, 65, 74, 74, 80, 125, 135, 158, 182, 201, 397]}, "(ζ, ζ, 0)": {"ζ = 0": [0, 0, 0, 40, 47, 48, 57, 66, 70, 89, 135, 152, 181, 224, 396], "ζ = 1/8*": [17, 25, 37, 42, 57, 58, 59, 66, 68, 89, 141, 153, 179, 223, 396], "ζ = 1/4": [31, 38, 46, 55, 57, 63, 66, 84, 86, 93, 155, 157, 177, 217, 397], "ζ = 3/8*": [42, 43, 49, 55, 57, 58, 67, 96, 109, 115, 147, 161, 194, 209, 397], "ζ = 1/2": [43, 50, 50, 50, 56, 56, 67, 98, 125, 125, 134, 163, 205, 205, 397]}, "(0, 0, ζ)": {"ζ = 0": [0, 0, 0, 40, 47, 47, 58, 70, 70, 100, 135, 135, 181, 181, 442], "ζ = 1/8*": [17, 17, 36, 47, 49, 49, 70, 70, 93, 110, 136, 136, 181, 181, 452], "ζ = 1/4*": [29, 29, 54, 54, 59, 60, 70, 70, 100, 140, 140, 172, 181, 181, 471], "ζ = 3/8*": [39, 39, 54, 54, 68, 72, 72, 74, 103, 145, 145, 179, 179, 222, 485], "ζ = 1/2": [48, 48, 48, 48, 70, 72, 72, 80, 104, 148, 148, 178, 178, 240, 489]}}, "density_of_states": {"bin_width_cm-1": 25, "percent_of_modes": [0, 17, 26, 12, 5, 12, 7, 10, 2, 2, 0, 0, 0, 0, 0, 1, 2, 1, 3, 1]}, "mean_frequency_cm-1": 125, "mean_frequency_by_element_cm-1": {"Ba": 59, "Y": 161, "Te": 88, "F": 232}, "debye_temperature_of_the_mean_frequency_K": 241, "widest_gap_cm-1": 148, "branch_groups": [{"branches": 14, "range_cm-1": [0, 248], "kinetic_energy_percent": {"Te": 43, "Ba": 21, "Y": 21, "F": 15}}, {"branches": 1, "range_cm-1": [396, 489], "kinetic_energy_percent": {"F": 92}}], "zero_point_energy_meV_per_atom": 23.3, "vibrational_free_energy_meV_per_atom": {"50 K": 22, "100 K": 14, "200 K": -15, "298 K": -55, "600 K": -223, "1000 K": -505}, "vibrational_entropy_J_per_K_mol_atoms": {"50 K": 8.9, "100 K": 20.1, "200 K": 34.8, "298 K": 44.1, "600 K": 61.1, "1000 K": 73.7}, "isochoric_heat_capacity_J_per_K_mol_atoms": {"50 K": 12.8, "100 K": 19.1, "200 K": 22.8, "298 K": 23.8, "600 K": 24.6, "1000 K": 24.8}, "isochoric_specific_heat_at_298_K_J_per_g_K": 0.238, "mean_on_site_force_constant_N_per_m": {"Ba": 33, "Y": 161, "Te": 74, "F": 83}, "rms_displacement_along_one_axis_at_298_K_Å": {"Ba": 0.143, "Y": 0.088, "Te": 0.121, "F": 0.143}, "rms_displacement_along_one_axis_at_0_K_Å": {"Ba": 0.048, "Y": 0.039, "Te": 0.044, "F": 0.074}, "rms_displacement_by_axis_at_298_K_Å": {"Ba": {"c": 0.119, "perpendicular to c": 0.153}, "Y": {"c": 0.079, "perpendicular to c": 0.091}, "Te": {"c": 0.141, "perpendicular to c": 0.109}, "F": {"c": 0.082, "perpendicular to c": 0.165}}}, "structure": {"cell": {"a": 6, "c": 4.368}, "sites": [["Ba", "1a", 0, 0, 0], ["Y", "1d", 0.5, 0.5, 0.5], ["Te", "2e", 0, 0.5, 0.5], ["F", "1c", 0.5, 0.5, 0]], "relaxed_in": "r²SCAN+rVV10", "starting_structure": "a calculated one from the Alexandria database"}, "ground_state": {"method": "r²SCAN+rVV10", "program": "dft", "energy_above_hull_meV_per_atom": 82, "magnetic_order": "none"}, "notes_on_the_results": {"notes": ["The zone's boundary is listed only where a wave doubles the cell. The softest mode there has 100% of its kinetic energy on Te, and moves the atoms mostly perpendicular to c. Te moves furthest."]}, "run_times": {"this_property": ["r²SCAN+rVV10 single point, 9 runs (5 atoms, 256 k-points): 11 to 26 s each on 4 vCPUs (AMD EPYC), summing to 3.4 min.", "r²SCAN+rVV10 single point, 27 runs: from 9 s (10 atoms, 128 k-points) to 29 s (20 atoms, 64 k-points) on 16 vCPUs, summing to 9.1 min.", "r²SCAN DFPT permittivity and Born charges with their ground state (5 atoms, 144 k-points, 704-point k-mesh for the density and further k-points of its own for the field's response): 78 s on 4 vCPUs (AMD EPYC).", "phonopy, phonon spectrum and thermal properties from given force constants (5 atoms): 1 s on 4 vCPUs (Intel Xeon).", "phonopy, phonon density of states from given force constants (5 atoms): 1 s on 4 vCPUs (Intel Xeon).", "phonopy, phonon dispersion from given force constants (5 atoms): 1 s on 4 vCPUs (Intel Xeon).", "Together these used 2.7 vCPU-hours."]}}